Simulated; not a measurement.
{"formula": "Ca2Cu3Ge5", "space_group": "Ibam", "property": "electric field gradients and quadrupole couplings", "method": {"name": "r²SCAN", "program": "dft", "known_error": "In our tests on 74 crystals, 83 quadrupole couplings of various elements lay typically 10% from the measured ones, and within 25% four times in five, though small ones can be far off."}, "notes": ["The gradients are for atoms at rest. Vzz is the tensor's principal value of largest size. A coupling is the size of eQVzz/h, for the isotope's tabulated quadrupole moment Q (Stone, IAEA, INDC(NDS)-0833, 2021). A site's number counts its element's sites in the structure's order."], "caution": "Some of these results are doubtful; see the notes after them.", "structure": {"cell": {"a": 10.417, "b": 11.665, "c": 5.89}, "sites": [["Ca", "8j", 0.2423, 0.3735, 0], ["Cu", "4a", 0, 0, 0.25], ["Cu", "8j", 0.1273, 0.6325, 0], ["Ge", "4b", 0.5, 0, 0.25], ["Ge", "8g", 0, 0.2409, 0.25], ["Ge", "8j", 0.1459, 0.1127, 0]], "relaxed_in": "r²SCAN", "starting_structure": "a calculated one from the Alexandria database"}, "values": {"sites": {"Ca": {"Vzz_1e21_V_per_m2": 1.08, "asymmetry": 0.6, "isotope": "43Ca", "quadrupole_coupling_size_MHz": 1.07, "highest_NQR_line_MHz": 0.22}, "Cu1": {"Vzz_1e21_V_per_m2": 1.05, "asymmetry": 0.37, "Vzz_axis": "along b", "isotope": "63Cu", "quadrupole_coupling_size_MHz": 5.56, "highest_NQR_line_MHz": 2.85}, "Cu2": {"Vzz_1e21_V_per_m2": -2.06, "asymmetry": 0.55, "Vzz_axis": "towards a neighbouring Ge", "isotope": "63Cu", "quadrupole_coupling_size_MHz": 11.0, "highest_NQR_line_MHz": 5.75}, "Ge1": {"Vzz_1e21_V_per_m2": -13.4, "asymmetry": 0.16, "isotope": "73Ge", "quadrupole_coupling_size_MHz": 63.3, "highest_NQR_line_MHz": 10.5}, "Ge2": {"Vzz_1e21_V_per_m2": -9.11, "asymmetry": 0.34, "isotope": "73Ge", "quadrupole_coupling_size_MHz": 43.2, "highest_NQR_line_MHz": 7.13}, "Ge3": {"Vzz_1e21_V_per_m2": -10.2, "asymmetry": 0.01, "isotope": "73Ge", "quadrupole_coupling_size_MHz": 48.1, "highest_NQR_line_MHz": 8.02}}}, "ground_state": {"method": "r²SCAN", "program": "dft", "energy_above_hull_meV_per_atom": 56, "magnetic_order": "none"}, "notes_on_the_results": {"notes": ["At Cu1, a coarser mesh of k-points changes the gradient by 7%.", "By Löwdin's projections, Cu1's d orbitals hold 9.72 electrons, and dxy + dx²−y² − (dxz + dyz)/2 − dz² is −0.01, with z along the axis of Vzz; Cu2's d orbitals hold 9.69 electrons, and dxy + dx²−y² − (dxz + dyz)/2 − dz² is −0.01, with z along the axis of Vzz. These counts move charge from anions to cations, so they compare only between sites with like neighbours, and to about 0.03 electron. A positive imbalance makes Vzz more positive, but uneven p orbitals, which aren't counted, often outweigh it.", "At Ca, Ge1, Ge2 and Ge3, a coarser mesh of k-points may change the gradient by up to a quarter, or by 0.04 × 10²¹ V/m² where it is small."]}, "run_times": {"this_property": ["r²SCAN single point with electric field gradients, 2 runs (20 atoms): 12 s (288 k-points) and 20 s (540 k-points) on 16 vCPUs (AMD EPYC).", "r²SCAN single point (20 atoms, 288 k-points): 18 s on 16 vCPUs (AMD EPYC).", "Together these used 13 vCPU-minutes."]}}